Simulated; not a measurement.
{"formula": "CaAuF6", "space_group": "P-1", "property": "altermagnetism and spin splitting", "method": {"name": "r²SCAN", "program": "dft", "known_error": "Its classing of a given order agreed with a second analysis for all 137 antiferromagnets in our tests, so it is as sure as the calculated order and structure."}, "notes": ["The values leave out spin–orbit coupling.", "The remaining notes are on the crystal's structure and ground state.", "r²SCAN can choose the wrong magnetic order, or give one to a crystal that really has none."], "caution": "The crystal's structure or ground state is in some doubt; see the notes after the results.", "structure": {"cell": {"a": 4.226, "b": 5.304, "c": 5.633, "alpha": 96.79, "beta": 111.68, "gamma": 101.35}, "sites": [["Ca", "1a", 0, 0, 0], ["Au", "1g", 0, 0.5, 0.5], ["F", "2i", 0.0726, 0.6804, 0.2379], ["F", "2i", 0.2576, 0.2537, 0.4405], ["F", "2i", 0.3823, 0.7904, 0.8485]], "relaxed_in": "r²SCAN", "starting_structure": "a calculated one from the Alexandria database"}, "values": {"is_altermagnet": false, "largest_spin_moment_within_a_sphere_μB": 0.37}, "ground_state": {"method": "r²SCAN", "program": "dft", "energy_above_hull_meV_per_atom": 67, "magnetic_order": "antiferromagnetic"}, "notes_on_the_results": {"notes": ["In the calculated order, spins are parallel out to 4.23 Å, and opposed in all of the Au–Au pairs at 5.30 Å and in none at 5.63 Å. The real crystal's pattern can be another.", "It isn't an altermagnet, since a translation takes one spin's atoms to the other's, which makes the two spins' bands the same at every k-point. None of the orders that were searched is one.", "The remaining notes are on the crystal's structure and ground state.", "The crystal's relaxation began in space group R-3 with 8 atoms in the primitive cell, and didn't keep that symmetry.", "Without a U, the gap in r²SCAN of a compound with moments on an open d shell can be several times too narrow."]}}